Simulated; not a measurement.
{"series": "Single impacts of Ar at 75 eV on amorphous SiO₂ with 1.4 free OH per nm², along the normal", "what_changes": "the aim", "about": "These values are gathered from the members' own records, and the series may have further members that aren't given here. A pair of members is compared in the methods that have both. The methods disagree on it if two put it in opposite orders, each by more than any stated margin, and it's otherwise too close to tell if one is within that margin. Signs are counted likewise. A percentage is null where the mean size is within the margin. Agreement between methods doesn't show that they're right.", "quantities": [{"quantity": "the share of its energy that the projectile takes away, in %", "methods_and_checks": ["Each value is from one trajectory of a neutral atom into a slab at rest, by Born–Oppenheimer dynamics in VASP in the functional that is named. It hasn't been checked against measurements. The periodic cells are small, which can change what leaves and the damage. Such cells were tested against much larger ones with Ar, on a learned potential. Where either cell lost an atom off its top, both lost as many in about 70%. The counts of broken bonds differed by 28% of their mean. Bonds are judged by distance."], "members": [{"member": "a point 0.1 Å from the highest Si atom", "note": "In r²SCAN: The Ar is reflected, and keeps 2.03 eV (2.7% of its energy). Knocked out through the back: O. The impact reaches the slab's back, so the slab wasn't relaxed. Its own record lists a doubt.", "r²SCAN": 2.7}, {"member": "a point 0.1 Å from the middle of the widest gap between the top atoms", "note": "In r²SCAN: The Ar goes right through the slab, and keeps 11.71 eV (15.6% of its energy). Knocked out through the back: O. The impact reaches the slab's back, so the slab wasn't relaxed. Its own record lists a doubt."}, {"member": "point 1 of an evenly scattered sequence", "note": "In r²SCAN: The Ar is reflected, and keeps 4.05 eV (5.4% of its energy). Knocked out through the back: O. The impact reaches the slab's back, so the slab wasn't relaxed. Its own record lists a doubt.", "r²SCAN": 5.4}]}, {"quantity": "the projectile's greatest depth beneath the host's highest atom, in Å", "methods_and_checks": ["Each value is from one trajectory of a neutral atom into a slab at rest, by Born–Oppenheimer dynamics in VASP in the functional that is named. It hasn't been checked against measurements."], "members": [{"member": "a point 0.1 Å from the highest Si atom", "note": "Its own record lists a doubt.", "r²SCAN": 0.08}, {"member": "a point 0.1 Å from the middle of the widest gap between the top atoms", "note": "It goes right through the slab. Its own record lists a doubt."}, {"member": "point 1 of an evenly scattered sequence", "note": "Its own record lists a doubt.", "r²SCAN": 5.2}]}, {"quantity": "the greatest kinetic energy of any of the slab's atoms, in eV", "methods_and_checks": ["Each value is from one trajectory of a neutral atom into a slab at rest, by Born–Oppenheimer dynamics in VASP in the functional that is named. It hasn't been checked against measurements."], "members": [{"member": "a point 0.1 Å from the highest Si atom", "note": "Its own record lists a doubt.", "r²SCAN": 27.55}, {"member": "a point 0.1 Å from the middle of the widest gap between the top atoms", "note": "Its own record lists a doubt.", "r²SCAN": 21.73}, {"member": "point 1 of an evenly scattered sequence", "note": "Its own record lists a doubt.", "r²SCAN": 35.1}]}, {"quantity": "the potential energy at the step with the greatest force on the projectile, in eV", "methods_and_checks": ["Single points in VASP on structures from one r²SCAN trajectory for each member, counted from the slab at rest and the projectile far away. All the methods share those structures, and what an impact leaves is partly chance, so their agreement doesn't make a jump between members a trend. No such energy has been checked against a measurement."], "members": [{"member": "a point 0.1 Å from the highest Si atom", "note": "Its own record lists a doubt.", "r²SCAN": 36.12, "r²SCAN+rVV10": 36.01, "PBEsol": 35.02, "RPBE": 36.66}, {"member": "a point 0.1 Å from the middle of the widest gap between the top atoms", "note": "Its own record lists a doubt.", "r²SCAN": 18.71, "r²SCAN+rVV10": 18.52, "PBEsol": 17.65, "RPBE": 19.12}, {"member": "point 1 of an evenly scattered sequence", "note": "Its own record lists a doubt.", "r²SCAN": 23.92, "r²SCAN+rVV10": 23.79, "PBEsol": 22.67, "RPBE": 24.14, "HSE06": 23.79}], "agreement": {"margin": 0.2, "all methods": {"on_each_member's_sign": {"agree": 3, "disagree": 0}, "on_each_pair's_order": {"agree": 3, "disagree": 0}}, "r²SCAN+rVV10 against r²SCAN": {"on_each_member's_sign": {"agree": 3, "disagree": 0}, "on_each_pair's_order": {"agree": 3, "disagree": 0}, "mean_difference": -0.143, "mean_absolute_difference_as_percent_of_the_mean_size": 0.5, "mean_absolute_difference_in_changes_between_members_as_percent_of_their_mean_size": 0.5}, "PBEsol against r²SCAN": {"on_each_member's_sign": {"agree": 3, "disagree": 0}, "on_each_pair's_order": {"agree": 3, "disagree": 0}, "mean_difference": -1.14, "mean_absolute_difference_as_percent_of_the_mean_size": 4.3, "mean_absolute_difference_in_changes_between_members_as_percent_of_their_mean_size": 1.1}, "RPBE against r²SCAN": {"on_each_member's_sign": {"agree": 3, "disagree": 0}, "on_each_pair's_order": {"agree": 3, "disagree": 0}, "mean_difference": 0.39, "mean_absolute_difference_as_percent_of_the_mean_size": 1.5, "mean_absolute_difference_in_changes_between_members_as_percent_of_their_mean_size": 1.8}}}]}